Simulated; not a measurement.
{"formula": "AuRu2O3F6", "space_group": "Cm", "property": "core-level binding energy in X-ray photoemission", "of": {"line": "O 1s"}, "method": {"name": "HSE06 without the valence electrons' spin–orbit coupling, with a core electron taken out of one atom in a supercell of 48 atoms, and the valence electrons relaxed (ΔSCF)", "program": "dft", "known_error": "In our tests without moments, this calculation in HSE06 missed 25 measured lines of B to Ti by 0.45 eV on average, mostly on the low side."}, "notes": ["The spins were started in the crystal's ferrimagnetic order.", "Counted from the valence band's top, an energy tells as much of that top as of the atom's charge, and a spectrum that is counted from the Fermi level would lie higher.", "The sites of O are numbered as the structure lists them, and a value without a site is the mean over its atoms.", "The energies are the calculation's own, with no measured line to set their scale. In the supercell, the DFT code's search for a lower state of the electrons was off. Satellites, vibrations and surfaces are left out.", "The remaining notes are on the crystal's structure and ground state.", "The magnetic orders were compared without spin–orbit coupling, which is strong on Ru, and can change which is lowest.", "r²SCAN can choose the wrong magnetic order, or give one to a crystal that really has none."], "caution": "The crystal's structure or ground state is in some doubt; see the notes after the results.", "structure": {"cell": {"a": 9.005, "b": 5.48, "c": 7.48, "beta": 109.15}, "sites": [["Au", "2a", 0, 0, 0], ["Ru", "2a", 0.3281, 0, 0.6588], ["Ru", "2a", 0.5997, 0, 0.4031], ["O", "2a", 0.4209, 0, 0.473], ["O", "4b", 0.1919, 0.25, 0.5664], ["F", "2a", 0.2821, 0, 0.888], ["F", "2a", 0.7653, 0, 0.303], ["F", "4b", 0.4957, 0.2395, 0.7939], ["F", "4b", 0.4966, 0.2423, 0.205]], "relaxed_in": "r²SCAN", "starting_structure": "a calculated one from the Alexandria database"}, "values": {"binding_energy_from_the_valence_band_top_eV": 527.14, "binding_energy_from_the_valence_band_top_by_site_eV": {"O1": 526.96, "O2": 527.24}, "counted_from": "the valence band's top"}, "ground_state": {"method": "r²SCAN", "program": "dft", "energy_above_hull_meV_per_atom": 56, "magnetic_order": "ferrimagnetic"}, "notes_on_the_results": {"notes": ["The same calculation in plain r²SCAN gives a mean of 528.77 eV. Part of that difference is the core's own, and alike in all of the element's crystals.", "The hole leaves the supercell charged. The DFT code adds 0.26 eV for its periodic images, with the electrons' permittivity of 5.9 to 12.5 that it gives in PBEsol+U.", "The DFT code warns that with the hole at O1 and O2 the electrons may not have ended in the intended state or in the lowest, so that energy is less sure.", "The remaining notes are on the crystal's structure and ground state.", "The crystal's relaxation began in space group C2/m with 12 atoms in the primitive cell, and didn't keep that symmetry.", "Without a U, the gap in r²SCAN of a compound with moments on an open d shell can be several times too narrow."]}, "run_times": {"this_property": ["HSE06 single point (12 atoms, 48 k-points, spin-polarised): 36 s on 16 vCPUs (AMD EPYC).", "PBEsol+U DFPT permittivity and Born charges with their ground state (12 atoms, 192 k-points, further k-points of its own for the field's response, spin-polarised): 78 s on 16 vCPUs (AMD EPYC).", "pydefect, image-charge correction: 2 s on 4 vCPUs (AMD EPYC).", "HSE06 ΔSCF core-level binding energy from a ground state and a core-hole run, 2 runs (48 atoms, 12 k-points, spin-polarised): 20 to 35 min each on 32 vCPUs (Intel Xeon).", "r²SCAN single point (12 atoms, 48 k-points, spin-polarised): 8 s on 4 vCPUs (AMD EPYC).", "r²SCAN ΔSCF core-level binding energy from a ground state and a core-hole run, 2 runs (48 atoms, 12 k-points, spin-polarised): 2.8 to 3.2 min each on 16 vCPUs (Intel Xeon).", "Together these used 32 vCPU-hours."]}}